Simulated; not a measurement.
{"formula": "Ag3NbF8", "space_group": "C222", "property": "band gap", "method": {"name": "HSE06, without phonons or spin–orbit coupling, but for the values that name the coupling", "program": "dft", "known_error": "In our tests on nine compounds of Cu with an early transition metal, HSE06 was usually too wide, by 0.3 eV on average, and in two such oxides of Ag it was within 0.25."}, "notes": ["Coordinates of k are in the reciprocal axes of the conventional cell."], "caution": "The crystal's structure or ground state is in some doubt; see the notes after the results.", "structure": {"cell": {"a": 5.571, "b": 10.336, "c": 7.751}, "sites": [["Ag", "2a", 0, 0, 0], ["Ag", "4k", 0.25, 0.25, 0.7786], ["Nb", "2d", 0, 0, 0.5], ["F", "4g", 0, 0.2019, 0], ["F", "4h", 0, 0.1861, 0.5], ["F", "8l", 0.2392, 0.0131, 0.6741]], "relaxed_in": "r²SCAN+rVV10", "starting_structure": "a calculated one from the Alexandria database"}, "values": {"band_gap_eV": 3.01, "gap_type": "indirect", "valence_top_at": "Γ", "conduction_bottom_at": "zone-boundary point k = (0, 1, 0.5)", "least_direct_gap_eV": 3.05, "least_direct_gap_at": "zone-boundary point k = (0, 1, 0)", "band_gap_with_spin_orbit_eV": 2.95}, "ground_state": {"method": "r²SCAN+rVV10", "program": "dft", "energy_above_hull_meV_per_atom": 144, "band_gap_eV": 1.74, "magnetic_order": "none"}, "notes_on_the_results": {"notes": ["The gap with spin–orbit coupling is HSE06's, less the 0.06 eV that the coupling takes from the gap in r²SCAN on this structure.", "The remaining notes are on the crystal's structure and ground state.", "Started from a learned potential's guess instead, DFT relaxes the crystal into another form, with space group C222 and 16.50 Å³ per atom, which is 9 meV per atom lower, and which the energy above the hull doesn't count."]}, "run_times": {"this_property": ["HSE06 single point with band energies (12 atoms, 48 k-points, bands at 3 k-points): 23 s on 16 vCPUs (AMD EPYC).", "r²SCAN single point, 2 runs (12 atoms): 9 s (48 k-points) and 19 s (180 k-points) on 4 vCPUs (AMD EPYC).", "r²SCAN single point with band energies, 2 runs (12 atoms, 48 k-points): 9 s (bands at 8 k-points) and 20 s (bands at 64 k-points) on 4 vCPUs (AMD EPYC).", "r²SCAN+SOC single point with band energies (12 atoms, 48 k-points, with a search for the band edges over many further k-points): 36 s on 16 vCPUs (AMD EPYC).", "Together these used 20 vCPU-minutes.", "Of these, the runs added for a study of the band edges with spin–orbit coupling (methods run: r²SCAN, r²SCAN+SOC) used 13 vCPU-minutes.", "A calculation may also rest on runs that weren't added for it."]}}